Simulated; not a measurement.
{"formula": "Sc2S3", "space_group": "C2/m", "property": "self-trapping of a carrier as a small polaron", "of": {"carrier": "hole"}, "method": {"name": "r²SCAN supercell at one k-point, searched from several distortions in PBEsol, with the carrier's self-interaction avoided by taking its energy from an orbital of the distorted, neutral cell and its forces from a run with a twentieth of it, and corrected for the cell's size", "program": "VASP 6.6.1, with our DFT code for the permittivities, and pydefect 0.10.1 for the correction", "known_error": "In 34 cases in oxides and halides, of which only three were free holes, it agreed with measurement on whether a carrier traps itself."}, "notes": ["A starting distortion around a single atom was calculated for S, and for no other element.", "Only a few of the crystal's bonds and sites were distorted, so a trap elsewhere isn't ruled out.", "The remaining notes are on the crystal's structure and ground state.", "The gap in r²SCAN is typically 20 to 30% too narrow, by our tests."], "caution": "Some of these results are doubtful; see the notes after them.", "values": {"trapping_energy_eV": 0.0}, "structure": {"cell": {"a": 6.404, "b": 11.076, "c": 6.37, "beta": 109.55}, "sites": [["Sc", "2a", 0, 0, 0], ["Sc", "2d", 0, 0.5, 0.5], ["Sc", "4g", 0, 0.3328, 0], ["S", "4i", 0.2622, 0, 0.7556], ["S", "8j", 0.2487, 0.338, 0.7595]], "relaxed_in": "r²SCAN", "starting_structure": "a calculated one from the Materials Project"}, "ground_state": {"method": "r²SCAN", "program": "our DFT code", "energy_above_hull_meV_per_atom": 0, "magnetic_order": "none"}, "notes_on_the_results": {"notes": ["The supercell has 50 atoms, and its images lie 10.4 Å apart. In that cell, at one mean-value k-point, away from Γ, VASP relaxed four starting distortions with PBEsol, and then with r²SCAN the two lowest that stayed localised and the likeliest that didn't. In r²SCAN, at that k-point, the undistorted cell's highest filled orbital is 90% on S and 10% on Sc, counting only what lies within spheres about the atoms.", "No self-trapped hole was found. Held on a pair of S that were 3.55 Å apart, it costs 0.28 eV more than a free hole at the valence-band top, and is on the verge of spreading out. So the trapping energy is given as 0. A large polaron, wider than the cell, isn't ruled out.", "Another form of this crystal is 4 meV per atom lower, so this one may be unstable to a distortion that this supercell can't hold."]}, "run_times": {"this_property": ["Our DFT code, r²SCAN single point (10 atoms, 36 k-points): 8 s on 4 vCPUs (AMD EPYC).", "Our DFT code, r²SCAN DFPT Γ-point phonons, permittivity and Born charges with their ground state (10 atoms, 80 k-points, further k-points of its own for the field's response): 44 s on 16 vCPUs (AMD EPYC).", "pydefect, finite-size charge corrections, 6 runs: 2 to 4 s each on 4 vCPUs (AMD EPYC), summing to 18 s."]}}